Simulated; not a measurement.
{"formula": "Sr8Sb5I", "space_group": "I-4", "property": "effective masses", "method": {"name": "r²SCAN+rVV10 without spin–orbit coupling or phonons, as the bare bands' conductivity masses, averaged over each edge's carriers at 300 K", "program": "The DFT code and BoltzTraP2 26.3.1", "known_error": "In our tests against HSE06 with spin–orbit coupling, r²SCAN's mean masses were 8% off for the electrons of 12 semiconductors and 13% off for the holes of nine, which were mostly too light."}, "notes": ["A carrier's mass is the harmonic mean over directions.", "The distance to the next band is the least at one k-point, among the states within 0.1 eV of the edge.", "Spin–orbit coupling on its heavy atoms can change the masses markedly.", "Spin–orbit coupling splits a degenerate valence top, and can make the holes' density-of-states mass lighter.", "The remaining notes are on the crystal's structure and ground state.", "The gap in r²SCAN+rVV10 is typically 20 to 30% too narrow, by our tests.", "With spin–orbit coupling a gap in r²SCAN+rVV10 is usually too narrow, so it needn't be nearer the real one than the gap without."], "values": {"electron_mass_mₑ": 1.3, "electron_masses_by_direction_mₑ": {"in the ab plane": 1.7, "along c": 0.86}, "electron_density_of_states_mass_mₑ": 3.7, "effective_density_of_conduction_states_at_300_K_per_cm3": 1.8e+20, "conduction_bottom_at": "Γ", "distance_to_the_next_conduction_band_eV": 0.03, "hole_mass_mₑ": 0.64, "hole_masses_by_direction_mₑ": {"in the ab plane": 0.57, "along c": 0.82}, "hole_density_of_states_mass_mₑ": 0.96, "effective_density_of_valence_states_at_300_K_per_cm3": 2.3e+19, "valence_top_at": "Γ", "distance_to_the_next_valence_band_eV": 0.0}, "structure": {"cell": {"a": 9.994, "c": 9.977}, "sites": [["Sr", "8g", 0.0743, 0.3146, 0.933], ["Sr", "8g", 0.075, 0.166, 0.3023], ["Sb", "2a", 0, 0, 0], ["Sb", "8g", 0.1321, 0.249, 0.6181], ["I", "2c", 0, 0.5, 0.25]], "relaxed_in": "r²SCAN+rVV10", "starting_structure": "a calculated one from the Alexandria database"}, "ground_state": {"method": "r²SCAN+rVV10", "program": "dft", "energy_above_hull_meV_per_atom": 0, "magnetic_order": "none"}, "notes_on_the_results": {"notes": ["Two bands meet at the valence top, to within 5 meV."]}, "run_times": {"this_property": ["r²SCAN+rVV10 single point with band energies, 6 runs (14 atoms, 3×3×3 k-mesh): from 14 s (bands at 20 k-points) to 1.8 min (bands at 320 k-points) on 16 vCPUs, summing to 5.5 min.", "BoltzTraP2, band interpolation and Boltzmann transport (14 atoms, 9 bands, 585 irreducible k-points): 19 s on 4 vCPUs (AMD EPYC).", "Together these used 89 vCPU-minutes."]}}